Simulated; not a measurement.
{"formula": "Hf2Ga2Al3", "space_group": "C2/m", "property": "orbital make-up of the electronic states", "method": {"name": "r²SCAN, with Löwdin's projections of the states", "program": "our DFT code", "known_error": "In our tests on 61 crystals, our DFT code and VASP agreed within 0.05 eV on a centre and 1 point on a share nine times in ten, but another choice of orbitals often changes a share by 10 to 60% of itself, and typically moves a centre by 0.1 eV, or by 0.3 for an early metal's d and 0.7 for a metal's p."}, "notes": ["Our DFT code projects the states on free atoms' orbitals, made orthogonal by Löwdin's method, and our own script averages over energy, so counts and shares are approximate.", "A shell's centre is the mean energy of the middle 80% of its filled states, over all its element's atoms, and its marks are the means around their 10% and 90% points. Its count includes its share of the bonds, so a formally empty shell has one too.", "Energies are from the Fermi level, and states are counted down to −17 eV. A shell may have gaps between its marks, so its centre is a mean and needn't be a level. Weight in a distant band can pull a mark far out, and the centre too.", "Densities of states are of both spins, and are converged to about 5%, except beside narrow peaks and in dips. Those at the Fermi level are averaged over about 0.1 eV, so beside a steep edge they take in its tail.", "The rest of the states lies in shells that aren't named, such as most elements' outer s, or in no orbital, as between the atoms. Most metals' empty p shells aren't projected on, so their neighbours' counts and shares take in part of that weight.", "These states are calculated without spin–orbit coupling, which would split Hf 5d."], "values": {"filled_shells": {"Hf 5d": {"electrons_per_atom": 3.3, "centre_eV": -2.35, "lower_mark_eV": -6.3, "upper_mark_eV": -0.5}, "Ga 4s": {"electrons_per_atom": 1.0, "centre_eV": -7.43, "lower_mark_eV": -10.2, "upper_mark_eV": -3.1}, "Ga 4p": {"electrons_per_atom": 2.4, "centre_eV": -3.63, "lower_mark_eV": -7.8, "upper_mark_eV": -1.0}, "Al 3p": {"electrons_per_atom": 2.1, "centre_eV": -4.0, "lower_mark_eV": -8.7, "upper_mark_eV": -1.2}}, "states_at_the_fermi_level_per_eV_per_atom": 0.26, "mean_states_per_eV_per_atom_in_ranges_from_the_fermi_level": {"−1.5 to 0 eV": 0.42, "−0.3 to 0 eV": 0.3, "0 to 0.3 eV": 0.24, "0 to 1.5 eV": 0.33}, "shares_at_the_fermi_level_percent": {"Hf 5d": 55, "Al 3p": 18, "Ga 4p": 17, "Ga 4s": 1, "the rest": 10}, "states_at_the_fermi_level_per_eV_per_atom_of_its_element": {"Hf 5d": 0.49, "Ga 4s": 0.009, "Ga 4p": 0.15, "Al 3p": 0.11}}, "structure": {"cell": {"a": 9.697, "b": 3.945, "c": 6.309, "beta": 98.05}, "sites": [["Hf", "4i", 0.3904, 0, 0.6927], ["Ga", "4i", 0.1047, 0, 0.6287], ["Al", "2a", 0, 0, 0], ["Al", "4i", 0.3019, 0, 0.1359]], "relaxed_in": "r²SCAN", "starting_structure": "a calculated one from the Alexandria database"}, "ground_state": {"method": "r²SCAN", "program": "our DFT code", "energy_above_hull_meV_per_atom": 42, "magnetic_order": "none"}, "notes_on_the_results": {"notes": ["Within 1.5 eV of the Fermi level the density of states, per eV and atom and averaged over about 0.1 eV, is highest (0.61) at the lower end of that range. Within 1.5 eV of the Fermi level it is lowest (0.19) at +0.55 eV."]}, "run_times": {"this_property": ["Our DFT code, r²SCAN single point with density of states (7 atoms, 600 k-points, 3,564-point k-mesh for the density of states): 32 s on 16 vCPUs (AMD EPYC)."]}}